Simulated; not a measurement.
{"material": "amorphous Hf₀.₇B₀.₃O₁.₈₅ on monolayer WSe₂", "family": "amorphous insulators on monolayer channels", "design": {"channel": "WSe2", "host": "Hf", "guest": "B", "share": 0.3, "nitrogen": 0}, "what": "band alignment of amorphous Hf₀.₇B₀.₃O₁.₈₅ and monolayer WSe₂, as the mean of 16 stacks", "method": "A stack is periodic, with one perfect trigonal prismatic sheet of 12 formula units between the two faces of a film of the insulator. The film was melted and quenched alone by the learned potential PET-MAD, with every mass set to 25 u, and four hydrogens on each face, which extra anions balance (two H₂O in an oxide). Restraints kept it within 21 Å, the anions apart, and each hydrogen on an anion near its face. That potential, with D3's dispersion, laid the sheet on the film and set the stack's height. Then r²SCAN+rVV10 relaxed its atoms for up to about eight steps at Γ, and r²SCAN at one other k-point lined up the sheet and the film's middle by the potentials at their atoms. The insulator's edges are medians over 6 cells of the glass alone, which PET-MAD quenched and r²SCAN relaxed. They are from PBE0 with 1/ε∞ of exact exchange, in one snapshot of PET-MAD's zero-point and 300 K vibrations. The sheet is cut from the 2H crystal, as r²SCAN+rVV10 relaxes that. Its edges are the free sheet's in HSE06, each moved as spin–orbit coupling moves r²SCAN's. The code is our DFT code, but for the crystal, the spin–orbit shifts and the glass's ε∞, which are VASP's. The optical permittivity is from r²SCAN in VASP.", "check_against_measurements": {"summary": "This method failed its check, against 20 barriers for holes by photoemission on MoS₂ and WS₂ of one or more layers. A change of insulator was 1.31 eV off (root mean square), where 0.5 was allowed and predicting no change gives 1.28. The values were 1.0 eV off, and the worst, one each of TiO₂ and ZnO, 2.5 eV. Three changes of channel on silica were 0.95 eV off, against 0.57. Six conduction edges by internal photoemission were from 0.4 eV too low to 1.4 eV too high. These figures are from before hydrogen was tethered to the anions in the melt. The channel's gap, which the barrier for electrons subtracts, is unchecked, as are the density, the permittivity and the bonds.", "properties": {}}, "caveats": ["The barriers rest on the dipoles of the film's faces, which the potential and the assumed amount of hydrogen set, and the standard errors leave that out. The potential feels no long-range field, and nothing keeps a film unpolarised. So a stack's barriers are for the film's middle, between faces whose own can differ by 2 eV. An insulator that is grown on a sheet may meet it quite differently, and its screening of the sheet's gap isn't included.", "A stack has a gap if r²SCAN gives it over 0.3 eV at its one k-point. The others are averaged in, and the mean is unsound if they are the majority.", "By our own rule, a cell is partly crystallised if its cations' strongest Bragg peak is over half a perfect crystal's. Glassy ones have 0.15 to 0.4 of it, and some lie between.", "The hybrid's gaps of these glasses can miss those of real films by about 2 eV either way. Silica's is 9.9 eV against a measured 8.9 (Afanas'ev and Stesmans, 2000).", "The quick quench leaves defects in some films, such as molecules of water, or silicon with under four anions."], "percent_of_stacks_with_a_gap": 100.0, "channel_gap_ev": 1.763, "values": {"electron_barrier_ev": 1.556, "hole_barrier_ev": 3.497, "insulator_gap_ev": 6.815, "density_g_cm3": 7.058, "optical_permittivity": 3.53}, "standard_errors_of_sampling": {"electron_barrier_ev": 0.148, "hole_barrier_ev": 0.129, "insulator_gap_ev": 0.164, "density_g_cm3": 0.083, "optical_permittivity": 0.048}, "standard_deviation_between_stacks_ev": 0.382, "with_the_glass_edges_from": {"r2scan": {"electron_barrier_ev": 0.743, "hole_barrier_ev": 2.26}, "hse06": {"electron_barrier_ev": 1.151, "hole_barrier_ev": 2.988}, "dielectric_dependent_pbe0_at_rest": {"electron_barrier_ev": 1.644, "hole_barrier_ev": 3.622}}, "partly_crystallised_but_counted_with_the_rest": {"stacks": "0 of 16", "cells_of_the_glass": "0 of 6"}, "estimate_for_four_sheets": {"how": "No such stack was calculated. Four free sheets' edges are placed by the potentials at their outermost sheet's atoms, in the monolayer's line-up. They are from a 6×6 k-mesh, which can widen the gap by about 0.1 eV.", "electron_barrier_ev": 1.672, "hole_barrier_ev": 3.554, "channel_gap_ev": 1.59}, "definitions": "The barrier for holes is the channel's valence edge less the insulator's, and that for electrons is the insulator's conduction edge less the channel's. By our own rule, the glass's valence edge passes over one filled level for every 20 anions, which in oxides usually puts it 0.2 to 0.7 eV under the highest, and with nitrogen can put it further. Its conduction edge passes over up to as many empty levels that are spread over fewer than ten atoms.", "run_times": ["r²SCAN and HSE06 on the channel in our DFT code, 2 runs (3 to 12 atoms): 24 to 45 s each on 16 vCPUs (AMD EPYC, Intel Xeon).", "melt, quench and vibrations of the glass with PET-MAD, 6 runs (114 atoms): 2,538 to 2,713 s each on 4 vCPUs (AMD EPYC).", "r²SCAN relaxation of the glass in our DFT code, 6 runs (114 atoms): 170 to 969 s each on 16 vCPUs (AMD EPYC, Intel Xeon).", "levels of the glass in our DFT code, once with HSE06 and twice with dielectric-dependent PBE0, 6 runs (114 atoms): 505 to 909 s each on 16 vCPUs (AMD EPYC, Intel Xeon).", "melt and quench of the film with PET-MAD, 16 runs (143 atoms): 2,099 to 2,759 s each on 4 vCPUs (AMD EPYC).", "relaxation of the sheet on the film with PET-MAD and D3, 16 runs (179 atoms): 391 to 828 s each on 4 vCPUs (AMD EPYC, Intel Xeon).", "r²SCAN+rVV10 relaxation of the stack in our DFT code, 16 runs (179 atoms): 109 to 521 s each on 16 vCPUs (AMD EPYC, Intel Xeon)."]}